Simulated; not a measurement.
{"formula": "MoB2", "space_group": "R-3m", "property": "core-level shift in X-ray photoemission", "of": {"line": "Mo 3d", "reference": "molybdenum, in space group 229"}, "method": {"name": "r²SCAN without spin–orbit coupling, with a core electron lifted to the Fermi level on one atom in a supercell of 96 atoms, and the valence electrons relaxed (ΔSCF). Our own script subtracts the reference crystal's result", "program": "VASP 6.6.1", "known_error": "In our tests on 43 lines of metals it missed the measured shifts by 0.3 eV on average, and Pd's and Pt's in intermetallics were about 0.6 too high."}, "notes": ["A positive shift is a higher binding energy than the reference's. The initial-state part is from the level's depth in the ground state, and the screening part is positive where the hole is screened less well than in the reference. Satellites, vibrations and surfaces are left out.", "The level's depth is from the crystal's own cell, and the screening part from two runs of the supercell with the same settings, with the hole and without. There the hole's atom is a species of its own, and the others may have softer PAW files.", "The reference was calculated at its measured structure."], "values": {"binding_energy_from_the_fermi_level_eV": 228.03, "binding_energy_shift_eV": 0.13, "initial_state_part_eV": 0.19, "screening_part_eV": -0.06, "counted_from": "the Fermi level", "reference_counted_from": "the Fermi level"}, "structure": {"cell": {"a": 3.014, "c": 20.861}, "sites": [["Mo", "6c", 0, 0, 0.0755], ["B", "6c", 0, 0, 0.1816], ["B", "6c", 0, 0, 0.3322]], "relaxed_in": "r²SCAN", "starting_structure": "a calculated one from the Materials Project"}, "ground_state": {"method": "r²SCAN", "program": "our DFT code", "energy_above_hull_meV_per_atom": 0, "magnetic_order": "none"}, "run_times": {"this_property": ["VASP, r²SCAN ground state with its core levels, 2 runs: 26 s (1 atom, 24×24×24 k-mesh) and 43 s (6 atoms, 2,000 k-points) on 16 vCPUs (AMD EPYC).", "VASP, r²SCAN ΔSCF core-level binding energy from a ground state and a core-hole run, 2 runs: 4.3 min (27 atoms, 4×4×4 k-mesh) and 14 min (96 atoms, 32 k-points) on 16 vCPUs.", "Together these used 5.2 vCPU-hours.", "Its runs, timed or not, include those on its reference."]}}